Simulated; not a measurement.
{"formula": "K2CdAu4S4", "space_group": "Ibam", "property": "Bader charges", "method": {"name": "r²SCAN, with Bader's analysis of the density", "program": "our DFT code", "known_error": "In our tests on over 100 crystals, our DFT code's and VASP's mean charges of an element differed by 0.01 e in the median, and by about 0.3 e at most, in perchlorates, where our DFT code's match a calculation with all the electrons."}, "notes": ["A Bader charge is not an oxidation state: in a salt it's usually smaller, and in an alloy it also counts how the atoms share the space.", "Our own script averages the atoms' charges, and gives any maximum of the density on a bond between two like atoms of a non-metal or metalloid to those atoms.", "The values leave out spin–orbit coupling.", "The remaining notes are on the crystal's structure and ground state.", "The gap in r²SCAN is typically 20 to 30% too narrow, by our tests.", "With spin–orbit coupling a gap in r²SCAN is usually too narrow, so it needn't be nearer the real one than the gap without."], "caution": "The crystal's structure or ground state is in some doubt; see the notes after the results.", "values": {"mean_charges_e": {"K": 0.84, "Cd": 0.94, "Au": 0.04, "S": -0.69}, "mean_basin_volumes_Å3": {"K": 21.6, "Cd": 17.6, "Au": 27.5, "S": 26.1}}, "structure": {"cell": {"a": 7.027, "b": 10.628, "c": 14.737}, "sites": [["K", "8j", 0.1632, 0.152, 0], ["Cd", "4a", 0, 0, 0.25], ["Au", "8e", 0.25, 0.25, 0.25], ["Au", "8i", 0, 0.5, 0.1363], ["S", "16k", 0.2177, 0.1117, 0.3703]], "relaxed_in": "r²SCAN", "starting_structure": "a measured one from the Crystallography Open Database"}, "ground_state": {"method": "r²SCAN", "program": "our DFT code", "energy_above_hull_meV_per_atom": 0, "magnetic_order": "none"}, "notes_on_the_results": {"notes": ["The remaining notes are on the crystal's structure and ground state.", "The ground state's band edges weren't searched for again with spin–orbit coupling, so its gap with that may be too wide."]}, "run_times": {"this_property": ["Our DFT code, r²SCAN single point with Bader charges (22 atoms, 72 k-points): 40 s on 4 vCPUs (AMD EPYC)."]}}